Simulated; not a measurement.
{"material": "amorphous Ge₃₅Sb₁₄Se₅₁", "family": "infrared chalcogenide glasses", "design": {"base": "Se", "second": "Ge", "second_percent": 35, "third": "Sb", "third_percent": 14, "fourth": null, "fourth_percent": 0}, "nominal_atomic_percent": {"Ge": 35.0, "Sb": 14.0, "Se": 51.0}, "method": "One cell of this glass, which learned potentials quenched from the melt and DFT then relaxed. One cell's values scatter about the glass's. The melts were cooled under a load, which was chosen to bring six trial glasses near their measured densities. So fast a quench leaves more disorder than a real glass has, and the composition may really crystallise or unmix. VASP then calculated the cells in r²SCAN+rVV10 at one k-point, without spin. A learned potential proposes how the ions follow a strain or a field, and directions in which it slides are pinned. That can leave one cell's modulus a fifth too high. The moduli are Voigt's averages, an upper bound. Neighbours are counted within 0.4 Å of the sum of their covalent radii but not across four-membered rings, and their means are over the atoms. The mean bond length averages each kind of bond's median. The formation energy is from the elements' crystals and molecules, with no correction. The electrons' responses are plain r²SCAN's. The spectrum is of independent electrons on a finer mesh, with the empty bands raised by HSE06's shift. Tauc's line is fitted where α is 100,000 to 400,000 per cm. The index is at 1550 nm, from that spectrum alone. The index leaves out the defects' absorption, below the Tauc gap or under 0.25 eV in r²SCAN. A nearly gapless cell's index can be a fifth from the others'.", "check_against_measurements": {"summary": "Against measurements on chalcogenide films and glasses, this method's mean error, and its root-mean-square error in a change, were: density 3% low and 4% (32 cases, and 1 with no value); Young's modulus 14% low and 20% (32 cases); index 7% high and 11% (18 cases); dielectric constant κ 4% high and 24% (8 cases, and 2 with no value); Tauc gap 22% low and 29% (27 cases). Over amorphous materials of all sorts, they were 1% high and 2% for 50 bond lengths, and 1% high and 13% for 53 coordination numbers. Between like materials the Tauc gap did no better than predicting no change. There were too few cases to judge dielectric constant κ. No formation energy or thermal conductivity was compared.", "properties": {"density": {"bar": "met", "least_change_taken_as_resolved": "10%"}, "Young's modulus": {"bar": "missed, with an error in a change of 20%, against a bar of 13% and 44% for predicting no change", "least_change_taken_as_resolved": "22%"}, "refractive index": {"bar": "missed, with an error in a change of 11%, against a bar of 3.5% and 22% for predicting no change", "least_change_taken_as_resolved": "13%"}, "mean bond length": {"bar": "missed, with an error in a change of 2.7% among films, against a bar of 2% and 22% for predicting no change", "least_change_taken_as_resolved": "4%"}, "mean coordination number": {"bar": "missed, with an error in a change of 13% (15% among films), against a bar of 10% and 69% for predicting no change", "least_change_taken_as_resolved": "17%"}}, "failed": {"Tauc gap, between like materials": "an error in a change of 29%, against a bar of 9% and 24% for predicting no change"}}, "atoms_in_the_cell": {"Ge": 35, "Sb": 14, "Se": 51}, "density_g_per_cm3": 4.771, "youngs_modulus_gpa": 21.672, "mean_coordination": 2.94, "mean_bond_length_angstrom": 2.542, "formation_energy_ev_per_atom": -0.12, "refractive_index": 3.578, "tauc_gap_ev": 0.861, "bulk_modulus_gpa": 18.039, "shear_modulus_gpa": 8.337, "hse06_gap_between_levels_at_gamma_ev": 0.945, "failures": ["It gave no response to a field. Its ε∞ was very uneven or far too large, as a level in the gap can make it, and is left out."], "structure_from_the_learned_potential": {"cubic_cell_side_angstrom": 14.157, "positions_angstrom": {"Ge": [[2.103, 6.938, 0.311], [7.922, 12.243, 13.594], [1.058, 1.825, 2.523], [12.656, 14.035, 3.473], [3.672, 0.608, 13.519], [12.3, 2.581, 6.819], [13.809, 8.346, 8.265], [1.162, 10.801, 0.975], [2.603, 4.639, 3.653], [9.607, 8.094, 9.071], [12.645, 2.301, 10.423], [8.916, 6.482, 2.41], [8.16, 2.714, 3.215], [12.087, 4.375, 2.919], [12.797, 9.822, 11.803], [13.729, 11.775, 3.003], [4.516, 1.256, 1.761], [7.616, 11.744, 9.561], [6.775, 8.981, 0.492], [3.457, 2.308, 6.325], [4.422, 8.961, 1.132], [9.206, 11.565, 2.445], [2.863, 0.083, 5.355], [7.76, 9.985, 12.551], [13.017, 7.419, 0.217], [7.566, 7.306, 11.519], [14.025, 5.804, 9.622], [0.848, 11.257, 5.123], [9.516, 13.364, 5.346], [1.772, 10.195, 10.461], [10.375, 9.435, 12.447], [6.153, 13.958, 6.78], [2.021, 4.234, 7.416], [13.668, 0.861, 5.589], [9.729, 5.587, 5.67]], "Sb": [[10.888, 13.198, 11.334], [11.084, 10.263, 5.72], [5.456, 8.289, 9.794], [9.354, 5.206, 0.074], [7.288, 8.196, 7.612], [2.864, 8.844, 8.365], [2.598, 9.286, 4.341], [5.369, 4.486, 12.243], [7.533, 3.069, 13.346], [8.331, 0.062, 10.337], [1.439, 12.717, 11.67], [1.077, 13.154, 7.033], [1.685, 2.986, 11.64], [4.942, 6.567, 5.33]], "Se": [[3.631, 12.416, 12.964], [7.909, 8.693, 2.606], [6.882, 14.032, 12.454], [4.968, 1.458, 8.027], [8.305, 11.421, 4.8], [13.618, 9.445, 5.991], [0.647, 1.578, 9.69], [6.796, 6.704, 13.78], [13.079, 1.42, 1.65], [13.707, 4.581, 7.298], [1.994, 13.869, 3.094], [3.933, 6.82, 2.104], [6.011, 5.917, 7.629], [10.985, 6.645, 3.667], [4.817, 9.212, 5.736], [10.137, 7.199, 11.308], [7.328, 4.964, 10.593], [13.474, 10.483, 9.58], [5.896, 10.665, 10.996], [4.163, 1.947, 11.426], [6.298, 3.093, 1.493], [12.941, 4.428, 11.355], [0.477, 8.409, 1.738], [13.103, 5.141, 0.621], [7.734, 5.116, 4.051], [3.166, 8.904, 13.309], [10.282, 12.612, 13.797], [13.618, 11.662, 13.161], [0.67, 2.985, 4.551], [2.354, 6.192, 6.009], [11.016, 2.053, 8.748], [6.332, 11.726, 7.592], [11.473, 12.769, 6.565], [8.253, 0.876, 6.469], [4.629, 3.503, 4.654], [5.012, 13.339, 4.809], [10.21, 14.092, 3.167], [3.687, 10.765, 2.517], [1.243, 0.835, 13.352], [9.72, 10.525, 9.274], [11.75, 10.36, 3.24], [6.913, 12.382, 1.54], [2.393, 5.056, 9.654], [2.959, 11.403, 8.626], [10.615, 3.251, 5.298], [10.111, 3.231, 1.661], [11.479, 7.375, 7.799], [14.018, 7.782, 12.199], [11.694, 1.301, 12.326], [10.954, 8.539, 0.482], [2.709, 3.09, 1.381]]}}, "structure_relaxed_by_dft": {"cubic_cell_side_angstrom": 14.227, "positions_angstrom": {"Ge": [[2.194, 7.011, 0.248], [7.867, 12.372, 13.501], [1.103, 1.849, 2.578], [12.846, 14.102, 3.604], [3.777, 0.717, 13.7], [12.446, 2.687, 6.861], [13.855, 8.429, 8.3], [1.238, 10.967, 0.94], [2.61, 4.599, 4.017], [9.543, 8.18, 9.123], [12.607, 2.416, 10.48], [9.026, 6.528, 2.446], [8.124, 2.853, 3.331], [12.14, 4.35, 2.886], [12.924, 9.894, 11.785], [13.903, 11.86, 3.009], [4.56, 1.742, 2.294], [7.535, 11.734, 9.512], [6.909, 9.061, 0.51], [3.421, 2.107, 6.606], [4.531, 9.011, 1.095], [9.339, 11.84, 2.254], [3.028, 14.185, 5.417], [7.783, 10.044, 12.545], [13.129, 7.479, 0.17], [7.487, 7.246, 11.595], [13.761, 6.044, 9.898], [0.938, 11.12, 5.073], [9.647, 13.311, 5.319], [1.904, 10.398, 10.391], [10.432, 9.528, 12.408], [6.26, 13.759, 6.672], [1.683, 4.125, 7.97], [13.886, 0.889, 5.758], [10.001, 5.53, 5.759]], "Sb": [[10.875, 13.315, 11.203], [11.18, 10.184, 5.505], [5.333, 8.272, 9.941], [9.312, 5.192, 0.081], [7.164, 8.2, 7.738], [2.796, 8.818, 8.35], [2.648, 9.106, 4.242], [5.259, 4.415, 12.401], [7.379, 3.035, 13.785], [8.263, 0.017, 10.157], [1.528, 12.964, 11.741], [1.222, 12.933, 7.029], [1.598, 3.212, 11.826], [4.948, 6.411, 5.373]], "Se": [[3.639, 12.532, 13.12], [8.043, 8.731, 2.635], [6.799, 14.101, 12.237], [5.087, 0.994, 8.084], [8.428, 11.446, 4.574], [13.701, 9.332, 5.887], [0.629, 1.824, 9.814], [6.831, 6.765, 13.926], [13.21, 1.367, 1.696], [13.458, 4.829, 7.423], [2.152, 13.999, 3.114], [3.996, 6.906, 2.095], [6.156, 5.808, 7.629], [11.136, 6.669, 3.656], [4.907, 9.051, 5.584], [10.089, 7.249, 11.308], [7.214, 4.861, 10.75], [13.665, 10.613, 9.551], [5.804, 10.701, 10.976], [4.065, 2.22, 11.366], [6.214, 3.654, 1.795], [12.75, 4.48, 11.562], [0.522, 8.549, 1.642], [13.283, 5.217, 0.698], [7.928, 5.226, 4.234], [3.32, 8.924, 13.295], [10.263, 12.69, 13.661], [13.739, 11.776, 13.103], [0.636, 3.008, 4.617], [2.431, 6.047, 6.203], [11.097, 2.004, 8.716], [6.559, 11.497, 7.397], [11.566, 12.624, 6.542], [8.346, 0.691, 6.474], [4.628, 3.161, 4.686], [5.115, 13.19, 4.69], [10.395, 14.218, 3.228], [3.635, 10.768, 2.496], [1.312, 0.876, 13.453], [9.65, 10.579, 9.476], [11.886, 10.504, 3.049], [7.026, 12.663, 1.455], [2.01, 5.538, 10.073], [3.155, 11.422, 8.455], [10.734, 3.174, 5.278], [10.093, 3.239, 1.68], [11.396, 7.693, 7.786], [14.197, 7.836, 12.241], [11.657, 1.289, 12.315], [11.057, 8.547, 0.368], [2.627, 3.199, 1.374]]}}, "run_times": ["melt and quench on a learned NEP in LAMMPS, and an anneal on PET-MAD-S 1.6, 6 runs (100 atoms): 709 to 1,558 s each on 4 vCPUs (AMD EPYC, Intel Xeon).", "r²SCAN+rVV10 relaxation in VASP, 6 runs (100 atoms): 361 to 1,157 s each on 16 vCPUs (AMD EPYC, Intel Xeon).", "r²SCAN response to a field in VASP, 4 runs (100 atoms): 1,223 to 2,411 s each on 16 vCPUs (AMD EPYC, Intel Xeon).", "r²SCAN+rVV10 force constants in VASP, 4 runs (100 atoms): 436 to 1,068 s each on 16 vCPUs (AMD EPYC, Intel Xeon).", "r²SCAN+rVV10 elastic constants in VASP, 6 runs (100 atoms): 598 to 1,252 s each on 16 vCPUs (AMD EPYC, Intel Xeon).", "HSE06 levels in VASP, 4 runs (100 atoms): 129 to 247 s each on 16 vCPUs (AMD EPYC, Intel Xeon).", "r²SCAN optical spectrum in VASP, 4 runs (100 atoms): 322 to 599 s each on 16 vCPUs (AMD EPYC, Intel Xeon)."]}